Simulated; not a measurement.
{"formula": "MnV4S8", "space_group": "P6_3/mmc", "property": "refractive index and optical absorption", "method": {"name": "r²SCAN by independent particles, moved to HSE06's gap, without excitons, local fields, phonons or spin–orbit coupling", "program": "dft", "known_error": "We have no test on magnets, and in our tests on 54 other crystals with direct gaps over 1.2 eV, it missed the refractive index measured below the gap by 3% on average."}, "notes": ["HSE06 can open a false gap in a magnetic chalcogenide, pnictide or intermetallic compound of V, Cr, Fe, Co or Ni that is really a metal, or make a real gap far too wide: in one of our tests three times the measured one.", "The onsets share the error of HSE06's gap. In our tests on 44 magnetic insulators of 3d metals, HSE06 missed the measured gap, mostly an edge of absorption, by 0.7 eV on average, and was usually too wide.", "The remaining notes are on the crystal's structure and ground state.", "r²SCAN can choose the wrong magnetic order, or give one to a crystal that really has none."], "caution": "Some of these results are doubtful; see the notes after them.", "values": {"refractive_index_at_long_wavelengths": 4.0, "electronic_permittivity": 16.0, "refractive_index_at_589_nm": 3.8, "refractive_index_at_589_nm_by_polarisation": {"across c": 3.91, "along c": 3.59}, "birefringence_at_long_wavelengths": 0.837, "birefringence_at_589_nm": 0.677, "abbe_number": null, "onset_of_direct_absorption_at_1_per_μm_eV": 1.04, "onset_above_band_gap_eV": 0.16, "onset_of_direct_absorption_at_10_per_μm_eV": 1.12, "direct_absorption_at_589_nm_per_μm": 22, "efficiency_of_an_ideal_solar_cell_0.5_μm_thick_by_direct_absorption_percent": 25.7}, "structure": {"cell": {"a": 6.437, "c": 12.423}, "sites": [["Mn", "2a", 0, 0, 0], ["V", "2b", 0, 0, 0.25], ["V", "6h", 0.4935, 0.987, 0.25], ["S", "4f", "1/3", "2/3", 0.1295], ["S", "12k", 0.1682, 0.3364, 0.6327]], "relaxed_in": "r²SCAN", "starting_structure": "a guess, made by putting other elements into another crystal's structure, and relaxing or resizing it with learned potentials"}, "ground_state": {"method": "r²SCAN", "program": "dft", "energy_above_hull_meV_per_atom": 28, "magnetic_order": "antiferromagnetic"}, "notes_on_the_results": {"notes": ["Every transition is moved up by 0.67 eV, which makes the least direct gap 0.88 eV, as in HSE06. That is also its band gap.", "The transition across r²SCAN's least direct gap is forbidden or nearly so: its Kane energy 2|p|²/m is under 0.01 eV. The first transition at that point whose mean Kane energy is 1 eV or more lies 1.67 eV higher.", "The polarisations' onsets lie close together: their spread, from where one reaches 1 per μm to where all do, is 0.01 eV.", "Up to 8 eV, the mean ε₂, smoothed by 0.1 eV, has peaks of 19 at 1.3 eV, 13 at 2.5 eV and 13 at 4.8 eV.", "Light of 589 nm lies above the direct gap, so the index there is the real part of a complex one, which we haven't tested and which can change fast with the wavelength. The mean index doesn't rise from 656 nm to 486, where it is 3.29 and 3.19, so it has no Abbe number.", "Sunlight (AM1.5G) offers 52.1 mA/cm² above the band gap of 0.88 eV, of which a film 500 nm thick on a mirror, with no reflection at its front, absorbs 47.3. With only the radiative loss of a perfect absorber with that gap, a film's efficiency would be 25.7%. That is as uncertain as the absorption near the edge.", "The shift exceeds the gap that it corrects, so the strength of the absorption near the edge is uncertain. Where that absorption is strong, the index is uncertain too, even at long wavelengths. In a magnet one shift for all transitions is crude, and those within an ion's own shell, which colour many such crystals, are missing. Its magnetic order, with its orbitals, has less symmetry than the given structure, and so adds to any difference between polarisations. Domains, or warmth, would average that part out.", "The order of its spins splits polarisations that the given structure makes alike, so the spread of the onsets is unsure, and the birefringence may owe something to that order.", "The remaining notes are on the crystal's structure and ground state.", "Another structure of this formula, one built by analogy in space group P-1, lies 28 meV per atom below the crystal.", "In its magnetic order, a distortion shifts atoms by up to 0.05 Å, which is averaged out in the structure that is given.", "Calculated moments can open a gap as narrow as this crystal's in one that is really a metal, as r²SCAN's do in TaSe₂, though a real gap may also be wider."]}, "run_times": {"this_property": ["HSE06 single point with band energies, 3 runs (52 atoms, 8 k-points, spin-polarised): from 2.0 min (bands at 6 k-points) to 2.1 min (bands at 4 k-points) on 32 vCPUs (AMD EPYC), summing to 6.3 min.", "PBEsol+U single point, 5 runs (52 atoms, 4 k-points, spin-polarised): 15 to 27 s each on 4 vCPUs, summing to 1.9 min.", "PBEsol+U search for the lowest filling of the orbitals (52 atoms, 4 k-points, spin-polarised, light settings): 2.3 min on 16 vCPUs (AMD EPYC).", "PBEsol+U single point (52 atoms, 4 k-points, spin-polarised): 1.7 min on 4 vCPUs (AMD EPYC).", "r²SCAN single point with independent-particle optics (52 atoms, 128 k-points, 508 bands, k·p interpolation between the k-points, spin-polarised): 8.5 min on 16 vCPUs (AMD EPYC).", "r²SCAN single point with independent-particle optics (52 atoms, 128 k-points, 1 k-point for the optics, 161 empty bands, spin-polarised): 5.4 min on 16 vCPUs (AMD EPYC).", "Together these used 7.9 vCPU-hours."]}}